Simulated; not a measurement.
{"formula": "ScTa3Mn8", "space_group": "Cm", "property": "electric field gradients and quadrupole couplings", "method": {"name": "r²SCAN", "program": "dft", "known_error": "In our tests on 74 crystals, none a known magnet or with a U, 83 quadrupole couplings lay typically 10% from the measured ones, but small ones can be far off, and in four salts with nearly degenerate d orbitals Fe's Mössbauer splittings were mostly 1.6 to 3 times too large."}, "notes": ["The gradients are for atoms at rest. Vzz is the tensor's principal value of largest size. A coupling is the size of eQVzz/h, for the isotope's tabulated quadrupole moment Q (Stone, IAEA, INDC(NDS)-0833, 2021). A site's number counts its element's sites in the structure's order.", "Spin–orbit coupling is left out, which can move the gradients at and beside Ta. In our tests it moved some heavy elements' by next to nothing, and Bi's in Bi₂Se₃ by over half.", "The gradients are those of the magnetic state, whose order, uneven filling of the orbitals or slight distortion can give a site a gradient or an asymmetry that the structure's symmetry forbids. Where it makes a site's atoms differ, the largest is given. An NQR line leaves out the hyperfine field of that order, which would split it.", "The remaining notes are on the crystal's structure and ground state.", "r²SCAN can give a metal moments that are too large, or that the real one lacks, and can choose the wrong order.", "r²SCAN's large moments on Mn made several metals' volumes over 5% too large in our tests."], "caution": "Some of these results are doubtful; see the notes after them.", "values": {"sites": {"Sc": {"Vzz_1e21_V_per_m2": -0.51, "asymmetry": 0.68, "Vzz_axis": "towards a neighbouring Mn", "isotope": "45Sc", "quadrupole_coupling_size_MHz": 2.72, "highest_NQR_line_MHz": 0.554}, "Ta1": {"Vzz_1e21_V_per_m2": -7.18, "asymmetry": 0.62, "isotope": "181Ta", "quadrupole_coupling_size_MHz": 551, "highest_NQR_line_MHz": 113}, "Ta2": {"Vzz_1e21_V_per_m2": -10.1, "asymmetry": 0.43, "isotope": "181Ta", "quadrupole_coupling_size_MHz": 771, "highest_NQR_line_MHz": 162}, "Ta3": {"Vzz_1e21_V_per_m2": 12.3, "asymmetry": 0.47, "isotope": "181Ta", "quadrupole_coupling_size_MHz": 944, "highest_NQR_line_MHz": 198}, "Mn1": {"Vzz_1e21_V_per_m2": 2.19, "asymmetry": 0.14, "isotope": "55Mn", "quadrupole_coupling_size_MHz": 17.5, "highest_NQR_line_MHz": 5.22}, "Mn2": {"Vzz_1e21_V_per_m2": -1.17, "asymmetry": 0.81, "isotope": "55Mn", "quadrupole_coupling_size_MHz": 9.36, "highest_NQR_line_MHz": 2.55}, "Mn3": {"Vzz_1e21_V_per_m2": -1.82, "asymmetry": 0.67, "isotope": "55Mn", "quadrupole_coupling_size_MHz": 14.5, "highest_NQR_line_MHz": 4.05}, "Mn4": {"Vzz_1e21_V_per_m2": -1.38, "asymmetry": 0.06, "isotope": "55Mn", "quadrupole_coupling_size_MHz": 11.0, "highest_NQR_line_MHz": 3.29}, "Mn5": {"Vzz_1e21_V_per_m2": 1.57, "asymmetry": 0.63, "isotope": "55Mn", "quadrupole_coupling_size_MHz": 12.5, "highest_NQR_line_MHz": 3.52}, "Mn6": {"Vzz_1e21_V_per_m2": -0.33, "asymmetry": 0.44, "isotope": "55Mn", "quadrupole_coupling_size_MHz": 2.61, "highest_NQR_line_MHz": 0.756}}}, "structure": {"cell": {"a": 8.526, "b": 5.071, "c": 8.171, "beta": 90.12}, "sites": [["Sc", "2a", 0, 0, 0], ["Ta", "2a", 0.0036, 0, 0.6233], ["Ta", "2a", 0.3315, 0, 0.499], ["Ta", "2a", 0.3335, 0, 0.1341], ["Mn", "2a", 0.4741, 0, 0.8131], ["Mn", "2a", 0.6629, 0, 0.5688], ["Mn", "2a", 0.6712, 0, 0.0621], ["Mn", "2a", 0.8249, 0, 0.3218], ["Mn", "4b", 0.0682, 0.2469, 0.3165], ["Mn", "4b", 0.2371, 0.2469, 0.8102]], "relaxed_in": "r²SCAN", "starting_structure": "a guess, made by putting other elements into another crystal's structure, and relaxing or resizing it with learned potentials"}, "ground_state": {"method": "r²SCAN", "program": "dft", "energy_above_hull_meV_per_atom": 46, "magnetic_order": "ferrimagnetic", "kind_of_order_is_decided_in_this_method": false}, "notes_on_the_results": {"notes": ["At Ta1, Ta2, Ta3, Mn1, Mn2, Mn3, Mn4, Mn5 and Mn6, a coarser mesh of k-points may change the gradient by up to a quarter, or by 0.04 × 10²¹ V/m² where it is small.", "Where the asymmetry is near 1, Vzz's sign and axis say little.", "The remaining notes are on the crystal's structure and ground state.", "The crystal's relaxation began in space group P3m1 with 12 atoms in the primitive cell, and didn't keep that symmetry.", "Another structure of this formula, one built by analogy with a form of ScNb₃Mn₈, in space group Cm too but with its atoms arranged differently, lies 29 meV per atom below the crystal.", "The magnetic order is undecided, since the runs disagree on how the lowest states rank.", "Against the structure on which the magnetic orders were first compared, the lowest one's relaxation strains the crystal by up to 3.5% and shifts atoms by up to 0.14 Å."]}, "run_times": {"this_property": ["r²SCAN single point with electric field gradients, 2 runs (12 atoms, spin-polarised): 99 s (500 k-points) and 3.0 min (1,024 k-points) on 16 vCPUs (AMD EPYC)."]}}